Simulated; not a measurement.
{"formula": "Y2Mn2C3", "space_group": "C2/m", "property": "relaxed structure and formation energy", "method": {"name": "r²SCAN", "program": "dft", "known_error": "On magnetic metals in our tests, it missed measured formation enthalpies by 0.08 eV per atom and volumes by 2% on average. Its competing phases and elements may have used any of our builds. Put on one zero, their energies agreed within 0.13 meV per atom in nine of ten, but about one magnetic run in fifty ended in another state."}, "notes": ["A learned potential took the relaxation's first steps, and DFT finished it. No distortion of lower symmetry was looked for, except any that an order of spins or orbitals brings, so the crystal may be unstable against one.", "The hull is built from a list of measured and predicted phases of these elements, in the same method. Most of those were relaxed by a learned potential and then loosely by DFT, which in a few left the potential's cell as it was.", "In our tests the cohesive energies of 22 transition metals missed by 0.4 eV per atom on average, and a compound carries its elements' errors in proportion.", "The states at the Fermi level are averaged over about 0.1 eV.", "A label such as C1 counts that element's sites, in the structure's order.", "The formation energy is relative to hcp Y (ferromagnetic in r²SCAN, unlike the real metal; the moments lower that metal by about 40 meV per Y atom), antiferromagnetic δ-Mn (lower in r²SCAN than its usual form) and graphite.", "Our list of phases has no other structure of this formula, so none was compared.", "r²SCAN can give a metal moments that are too large, or that the real one lacks, and can choose the wrong order."], "values": {"formation_energy_eV_per_atom": -0.348, "energy_above_hull_meV_per_atom": 27, "cohesive_energy_eV_per_atom": 5.71, "band_gap_eV": 0.0, "states_at_fermi_level_per_eV_per_atom": 0.37, "unenhanced_sommerfeld_coefficient_mJ_per_K2_per_mol_of_atoms": 0.87, "density_g_per_cm3": 5.74, "volume_Å3_per_atom": 13.38, "magnetic_order": "antiferromagnetic", "kind_of_order_is_decided_in_this_method": true, "net_moment_μB_per_formula_unit": 0.0, "dimensions_of_bonding": 3, "is_polar": false, "nearest_neighbours_Å": {"Mn–C": 1.87, "Y–C": 2.46}, "neighbours": {"Y": "5 C (2 at 2.46, 1 at 2.47 and 2 at 2.66 Å), 5 Mn (1 at 2.98, 2 at 3.05 and 2 at 3.14 Å) and 6 Y at 3.39 to 3.57 Å [1 more C at 3.21 Å]", "Mn": "4 C (1 at 1.87, 2 at 1.97 and 1 at 1.99 Å), 2 Mn at 2.62 Å and 5 Y (1 at 2.98, 2 at 3.05 and 2 at 3.14 Å)", "C1": "2 Mn at 1.87 Å (180° apart) and 4 Y at 2.46 Å", "C2": "3 Mn (2 at 1.97 and 1 at 1.99 Å) and 3 Y (1 at 2.47 and 2 at 2.66 Å)"}, "lowest_mixture_of_other_formulas": [{"formula": "Y11Mn12C18", "space_group": "I-43m", "share_of_atoms": 0.689, "formation_energy_eV_per_atom": -0.371, "structure_is_by_analogy": true}, {"formula": "Y12Mn5C15", "space_group": "P-62m", "share_of_atoms": 0.269, "formation_energy_eV_per_atom": -0.444, "structure_is_from": "the Materials Project"}, {"formula": "Mn", "share_of_atoms": 0.042}], "energy_above_that_mixture_meV_per_atom": 27}, "structure": {"cell": {"a": 10.354, "b": 3.395, "c": 5.541, "beta": 105.89}, "sites": [["Y", "4i", 0.3935, 0, 0.6862], ["Mn", "4i", 0.156, 0, 0.8911], ["C", "2a", 0, 0, 0], ["C", "4i", 0.287, 0, 0.2299]], "relaxed_in": "r²SCAN", "before_relaxation": {"source": "a calculated one, made by putting other elements into a structure from the Materials Project or the Crystallography Open Database and relaxing it with the learned potential PET-OMat", "space_group": "C2/m", "cell": {"a": 10.137, "b": 3.386, "c": 5.531, "beta": 104.87}, "sites": [["Y", "4i", 0.3935, 0, 0.6826], ["Mn", "4i", 0.1576, 0, 0.8959], ["C", "2a", 0, 0, 0], ["C", "4i", 0.291, 0, 0.2249]]}}, "notes_on_the_results": {"notes": ["Through its 5 C, Y shares edges with 5 Y and 3 Mn, and corners with 2 Y (Y–C–Y 180°) and 7 Mn. Through its 4 C, Mn shares edges with 3 Y and 2 Mn, and corners with 7 Y and 3 Mn (Mn–C–Mn 119 to 180°).", "The relaxed crystal is itself among the listed phases, one built by analogy with a form of Y₂Cr₂C₃."]}, "run_times": {"relaxation_and_ground_state": ["r²SCAN single point, 8 runs (7 atoms): from 8 s (392 k-points, light settings) to 20 s (392 k-points, spin-polarised, light settings) on 4 vCPUs (AMD EPYC), summing to 1.9 min.", "r²SCAN single point, 19 runs (spin-polarised): from 8 s (7 atoms, 480 k-points, light settings) to 25 s (14 atoms, 240 k-points, light settings) on 16 vCPUs (AMD EPYC), summing to 4.5 min.", "r²SCAN relaxation, 6 runs (spin-polarised): from 14 s (7 atoms, 432 k-points, 8 steps) to 47 s (14 atoms, 210 k-points, 9 steps) on 16 vCPUs (AMD EPYC), summing to 2.2 min.", "r²SCAN single point with band energies (7 atoms, 1,024 k-points, bands at 614 k-points, spin-polarised): 44 s on 16 vCPUs (AMD EPYC).", "Together these used 2.1 vCPU-hours."]}}